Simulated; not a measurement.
{"formula": "MnCu4In", "space_group": "P6_3mc", "property": "surface energy and work function", "of": {"face": "(0 0 0 1)", "terminations": ["Mn, with Cu at 0.51 Å beneath it as cut", "3 Cu, with In at 1.48 Å beneath it as cut"]}, "method": {"name": "r²SCAN on a slab", "program": "dft", "known_error": "In our r²SCAN tests on four faces of Fe and Ni, work functions were 0.25 to 1.0 eV too low, and Fe's mean surface energy matched measurement; other magnets' are untested."}, "notes": ["The slab was started in the crystal's magnetic order, and no other was tried at the face.", "The surface stress is rough: in our test on one face of a metal, it went from 0.8 to 1.9 N/m with the mesh and the thickness.", "The moments are sizes, for each element's outermost atoms, however deep those lie. Each is within a sphere whose radius is about 0.4 of its atom's shortest bond, so a change in that bond at the face changes the value by that alone.", "The cut breaks 28.7 Mn–Cu (2.86 Å), 14.4 Cu–Cu (2.44 Å), 14.4 Cu–In (2.83 Å) and 4.8 Mn–In (2.95 Å) bonds per nm², for the two new faces together.", "The slab's two sides differ, so its energy and stress are their means, and any pair of numbers is in the order of the terminations.", "The slab is bare and stoichiometric. A learned potential (PET-OMat) chose its cut and starting positions, from which r²SCAN relaxed it, with its middle held. A reconstruction may have been missed, and no other thickness was tried.", "The remaining notes are on the crystal's structure and ground state.", "r²SCAN can give a metal moments that are too large, or that the real one lacks, and can choose the wrong order."], "structure": {"cell": {"a": 4.91, "c": 7.886}, "sites": [["Mn", "2b", "1/3", "2/3", 0], ["Cu", "2a", 0, 0, 0.0642], ["Cu", "6c", 0.1694, 0.8306, 0.3143], ["In", "2b", "1/3", "2/3", 0.6263]], "relaxed_in": "r²SCAN", "starting_structure": "a calculated one from the Materials Project", "slab": {"atoms": 24, "thickness_A": 15.8, "surface_cell": {"a": 4.91, "b": 4.91, "gamma": 120.0}}}, "values": {"mean_surface_energy_J_per_m2": 1.51, "work_function_eV": [4.14, 4.44], "mean_tensile_surface_stress_averaged_over_directions_N_per_m": 0.6, "outer_atoms_move_out_from_slab_middle_A": [{"Mn": -0.27}, {"Cu": -0.12}], "moment_within_spheres_of_topmost_atoms_μB": [{"Mn": 4.2}, {"Mn": 4.17}], "their_moment_within_spheres_in_the_crystal_μB": [{"Mn": 4.2}, {"Mn": 4.2}]}, "ground_state": {"method": "r²SCAN", "program": "dft", "energy_above_hull_meV_per_atom": 0, "magnetic_order": "ferromagnetic"}, "notes_on_the_results": {"notes": ["Another cut of this face gives 1.53 J/m², as the mean of its two sides."]}, "run_times": {"this_property": ["The learned potential PET-OMat, first guess at the structure, which DFT may not use (12 atoms): 6 s on 4 vCPUs (AMD EPYC).", "The learned potential PET-OMat, screening and relaxations of candidate slabs, 3 runs (at most 96 atoms): from 62 s (1 face) to 4.9 min (12 faces) on 16 vCPUs (AMD EPYC), summing to 8.0 min.", "r²SCAN relaxation in a fixed cell (36 atoms, 40 k-points, spin-polarised, cell with vacuum, 4 steps): 7 s on one H100 GPU.", "r²SCAN relaxation in a fixed cell (24 atoms, 64 k-points, spin-polarised, cell with vacuum, 4 steps): 2.0 min on 4 vCPUs (Intel Xeon 6975P-C).", "r²SCAN single point (36 atoms, 77 k-points, spin-polarised, cell with vacuum): 2.8 min on 16 vCPUs (AMD EPYC).", "r²SCAN single point, 2 runs (12 atoms, spin-polarised): 7 s (1,232 k-points) and 9 s (1,188 k-points) on one H100 GPU.", "r²SCAN single point, 2 runs (spin-polarised): 87 s (12 atoms, 1,089 k-points) and 2.0 min (24 atoms, 121 k-points, cell with vacuum) on 4 vCPUs.", "r²SCAN relaxation in a fixed cell, 3 runs (spin-polarised, cell with vacuum, 4 steps): from 37 s (24 atoms, 64 k-points) to 5.3 min (72 atoms, 16 k-points) on 16 vCPUs (AMD EPYC), summing to 8.4 min.", "r²SCAN single point, 4 runs (spin-polarised): from 51 s (24 atoms, 121 k-points, cell with vacuum) to 9.7 min (72 atoms, 36 k-points, cell with vacuum) on 16 vCPUs (AMD EPYC), summing to 18 min.", "Together these used 10 vCPU-hours and 23 s of an H100.", "These runs were for 5 cuts of its faces together."]}}